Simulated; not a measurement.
{"formula": "K5Pb3As3", "space_group": "Pnma", "property": "effective masses", "method": {"name": "r²SCAN+rVV10 without spin–orbit coupling or phonons, as the bare bands' conductivity masses, averaged over each edge's carriers at 300 K", "program": "The DFT code and BoltzTraP2 26.3.1", "known_error": "Without spin–orbit coupling, masses in compounds of Tl, Pb, Bi, Po or At can be far off, and in our tests on two lead chalcogenides were about four times the measured ones or more."}, "notes": ["A carrier's mass is the harmonic mean over directions.", "The distance to the next band is the least at one k-point, among the states within 0.1 eV of the edge.", "Spin–orbit coupling on its heavy atoms can change the masses markedly.", "Coordinates of k are in the reciprocal axes of the conventional cell.", "The remaining notes are on the crystal's structure and ground state.", "Without spin–orbit coupling, the gap in r²SCAN+rVV10 of a compound of Pb, Bi or Po can be far wider than the real one, as it is in PbTe and Bi₂Te₃.", "With spin–orbit coupling a gap in r²SCAN+rVV10 is usually too narrow, so it needn't be nearer the real one than the gap without."], "caution": "Some of these results are doubtful; see the notes after them.", "values": {"electron_mass_mₑ": 0.74, "electron_masses_by_direction_mₑ": {"along a": 0.5, "along b": 0.68, "along c": 1.8}, "electron_density_of_states_mass_mₑ": 1.5, "effective_density_of_conduction_states_at_300_K_per_cm3": 4.4e+19, "conduction_bottom_at": "near k = (0, 0.33, 0)", "distance_to_the_next_conduction_band_eV": 0.0, "hole_mass_mₑ": 0.43, "hole_masses_by_direction_mₑ": {"along b": 0.17, "along a": 0.92, "along c": 6.1}, "hole_density_of_states_mass_mₑ": 0.84, "effective_density_of_valence_states_at_300_K_per_cm3": 1.9e+19, "valence_top_at": "Γ", "distance_to_the_next_valence_band_eV": 0.03}, "structure": {"cell": {"a": 19.435, "b": 12.049, "c": 6.548}, "sites": [["K", "4a", 0, 0, 0], ["K", "4c", 0.1025, 0.25, 0.0469], ["K", "4c", 0.3788, 0.25, 0.2382], ["K", "8d", 0.1784, 0.5465, 0.269], ["Pb", "4c", 0.1951, 0.25, 0.5593], ["Pb", "8d", 0.0447, 0.1169, 0.5186], ["As", "4c", 0.4562, 0.25, 0.741], ["As", "8d", 0.153, 0.0513, 0.7639]], "relaxed_in": "r²SCAN+rVV10", "starting_structure": "a calculated one from the Materials Project"}, "ground_state": {"method": "r²SCAN+rVV10", "program": "dft", "energy_above_hull_meV_per_atom": 0, "magnetic_order": "none"}, "notes_on_the_results": {"notes": ["With spin–orbit coupling the conduction bottom is at Γ, so the electrons' masses may differ from these.", "The remaining notes are on the crystal's structure and ground state.", "The ground state's band edges weren't searched for again with spin–orbit coupling, so its gap with that may be too wide."]}, "run_times": {"this_property": ["r²SCAN+rVV10 single point with band energies, 7 runs (44 atoms, 6 k-points): from 8 s (bands at 1 k-point) to 12 min (bands at 320 k-points) on 16 vCPUs, summing to 42 min.", "BoltzTraP2, band interpolation and Boltzmann transport (44 atoms, 11 bands, 562 irreducible k-points): 6 s on 4 vCPUs (AMD EPYC).", "Together these used 11 vCPU-hours."]}}